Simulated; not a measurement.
{"formula": "MnCoRhAl", "space_group": "F-43m", "property": "magnetic ground state among collinear orders", "method": {"name": "r²SCAN", "program": "dft", "known_error": "On metals of V to Ni other than oxides and halides in our tests, it told rightly whether a magnet has a net moment or is an antiferromagnet in 82 of 96, made strong magnets' net moments 14% too large on average, and gave moments to 13 of 22 that have no magnetic order. Its competing phases and elements may have used any of our builds. Put on one zero, their energies agreed within 0.13 meV per atom in nine of ten, but about one magnetic run in fifty ended in another state."}, "notes": ["The moments are spins alone, and a site's is that within a sphere whose radius is about 0.4 of its atom's shortest bond.", "r²SCAN puts the magnetic metals Cr, Fe and Co too low in energy beside many of their compounds, so one that has been made can seem unstable, most of all where that element is among its competing phases.", "Plain r²SCAN's moments in the antiferromagnetic metals that we tested were about right where the measured ones are large, but 1 to 2 μB too high where those are about 2 μB or less. Plain r²SCAN also gives moments, small or large, to many metals that have no magnetic order."], "caution": "Some of these results are doubtful; see the notes after them.", "values": {"magnetic_order": "antiferromagnetic", "kind_of_order_is_decided_in_this_method": false, "net_moment_μB_per_formula_unit": 0.0, "site_moments_μB": {"Mn": [3.65, -3.65], "Co": [1.42, -1.42], "Rh": [0.16, -0.16]}, "list_of_orders": [{"order": "parallel spins", "energy_meV_per_magnetic_atom": 0}, {"order": "the ground state's order (spins opposed in 1/4 of the Co–Mn pairs at 2.54 Å, half of the Mn–Mn pairs at 4.15 Å, half of the Co–Co pairs at 4.15 Å and 3/4 of the Co–Mn pairs at 4.86 Å)", "energy_meV_per_magnetic_atom": 10.7}, {"order": "spins opposed in 1/4 of the Co–Mn pairs at 2.54 Å, half of the Mn–Mn pairs at 4.15 Å, none of the Co–Co pairs at 4.15 Å and 1/4 of the Co–Mn pairs at 4.86 Å", "energy_meV_per_magnetic_atom": 20}]}, "structure": {"cell": {"a": 5.913}, "sites": [["Mn", "4a", 0, 0, 0], ["Co", "4c", 0.25, 0.25, 0.25], ["Rh", "4d", 0.75, 0.75, 0.75], ["Al", "4b", 0.5, 0.5, 0.5]], "relaxed_in": "r²SCAN", "starting_structure": "a calculated one from the Open Quantum Materials Database"}, "ground_state": {"method": "r²SCAN", "program": "dft", "energy_above_hull_meV_per_atom": 104}, "notes_on_the_results": {"notes": ["By their coarse meshes of k-points, the list's energies can be several meV off.", "The magnetic order is undecided, since the lowest states are too close to rank with confidence. One of them has a net moment of 4.3 μB per formula unit, and the values are for another. Spins are opposed in 1/4 of the Co–Mn pairs at 2.56 Å.", "This is the lowest state found from nine collinear starts. The list's distances and energies, per Mn or Co atom, are from rougher runs with fewer k-points, on the structure relaxed from parallel spins. With the two compared states relaxed and with the full k-points, this state lies 2.0 meV per Mn or Co atom below parallel spins. The list leaves out further states, from +32 up.", "In its magnetic order, a distortion strains the crystal by up to 0.4% and shifts atoms by up to 0.03 Å, which is averaged out in the structure that is given."]}}